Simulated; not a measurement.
{"molecule": "IrCl3(OH)", "what": "How trichloro(hydroxo)iridium ionises, takes up an electron and breaks into ions, in the gas", "formula": "HCl3IrO", "ligands": {"OH": "hydroxo"}, "about": "Each species is calculated as one molecule in vacuum, in its lowest form found. Molecules are chosen to fill series, and some have never been made.", "series": ["The ions of MCl3(OH), in the gas", "The ions of IrCl3X, in the gas", "The ions of IrClₙ(OH), in the gas", "Ions by the loss of Cl from MCl3(OH), in the gas", "Ions by the loss of Cl from IrCl3X, in the gas", "Ions by the loss of Cl from IrClₙ(OH), in the gas", "Ions by the loss of OH from MCl3(OH), in the gas", "Ions by the loss of X from IrCl3X, in the gas", "Ions by the loss of OH from IrClₙ(OH), in the gas"], "method": {"program": "PySCF 2.15.1, with density fitting. Our own code converges most of its orbitals, by direct minimisation, moves the atoms, and does some of its sums in a faster order.", "structures": "Relaxed in ωB97X-D3(BJ) and def2-TZVP (def2-SVP on C and H past 12 atoms), with core potentials beyond Kr, and with diffuse s and p functions for an anion. Differences of its forces gave the harmonic vibrations. Hirshfeld's charges and spins rest on spherical, spin-restricted Hartree–Fock atoms in their ground configurations, with fractional fillings.", "search": "A neutral's shapes, conformers and spins were searched with the learned potential OrbMol-v2, and then with DFT. Each ion was relaxed in its likely spins, first in def2-SVP, from the neutral's structure, from forms that the potential proposed and, with up to 8 atoms, from stretched and bent ones. It's the lowest form that any start reached, even if its bonds changed. Other isomers weren't searched for, and may lie lower.", "energies": "Differences of single points on those structures, with all electrons and scalar relativity (X2C), in x2c-TZVPPall with diffuse s, p and d functions (on H, x2c-TZVPall with a diffuse s). Each electronic state is the lowest found in ωB97X-D3(BJ), and the other methods start from it. Open shells are unrestricted, and so is a singlet where that was found to lower it. The main method is ωB97M-V, whose VV10 term is added after convergence, and B2GP-PLYP is a double hybrid. Each species has the spin that is lowest in ωB97M-V, unless all three other functionals put another lower. PBE0, and r²SCAN more so, tend to spread a hole or an extra electron too widely, which makes such ions too stable. An anion counts only if it holds its electron, in ωB97M-V and at its own structure, since the energy of one that doesn't depends on the basis.", "CCSD(T)": "On BHandHLYP's determinant of the same state, in x2c-QZVPPall with diffuse s to f functions (on H, x2c-TZVPPall with diffuse s and p). The empty orbitals are cut to the natural ones with fillings over about 10⁻⁴, and MP2 adds the rest. The valence is correlated, with the outer core of groups 1 to 12 and the filled d shell of groups 13 and 14. It isn't extrapolated to a complete basis.", "shared_terms": "Every method's value includes the same spin–orbit shift, from two-component X2C with Boettger's screening, in a split-valence basis, with 30% exact and 70% non-collinear Slater exchange, whose spin part is scaled where a transition metal's spin would otherwise change. In tests that scaling itself lowered a state by up to 0.14 eV (2% of an ionisation energy), and which states had it isn't recorded. The shift can also miss much of a degenerate level's lowering, which matters most in small radicals of heavy metals. Adiabatic values and thresholds are for 0 K, with the same unscaled zero-point energies. Vertical ones have none. An affinity is positive where the anion lies below the neutral.", "neutrals_whose_search_was_refined_in_PBE0-D3(BJ)_in_dft": ["IrCl3", "OH"]}, "checks_against_measurements": ["On 24 measured vertical ionisation energies of transition metals' compounds (d⁰ and d¹⁰ halides and oxides, metallocenes and two carbonyls), ωB97M-V is off by a mean of 0.22 eV (2.3%), which passes the limit of 5% that was set beforehand, as do its trends. It had no case like this one, so this counts as unchecked.", "On 23 measured adiabatic ionisation energies of transition metals' compounds (small oxides, carbonyls, Cp compounds and three monofluorides), ωB97M-V is off by a mean of 0.22 eV (2.9%), which passes the limit of 5% that was set beforehand, as do its trends. It had no case like this one, so this counts as unchecked.", "On 36 measured adiabatic electron affinities of transition metals' compounds (mostly oxides and carbonyls, with only two halides), ωB97M-V is off by a mean of 0.20 eV (9.8%), which passes the limit of 12% that was set beforehand, as do its trends. It had no case like this one, so this counts as unchecked.", "On 14 measured vertical detachment energies (two thirds of them of metal halides' closed-shell anions), ωB97M-V is off by a mean of 0.13 eV (2.7%), but that is too few to judge. It gave no value for 1 more. Its mean signed error is -2.0%, and its largest is 0.22 eV. Its differences between related molecules are 17% off, and 5 of the 5 that are clearly not zero have the right sign. The other methods' mean errors are PBE0-D3(BJ) 11.1% on 14, r²SCAN-D4 15.0% on 14, B2GP-PLYP-D3(BJ) 5.4% on 14, CCSD(T) 1.2% on 14.", "On 16 measured thresholds of dissociative ionisation (of halomethanes, three hydrides and three carbonyls), ωB97M-V is off by a mean of 0.25 eV (2.1%), which passes the limit of 3% that was set beforehand, as do its trends. It had no case like this one, so this counts as unchecked.", "Vertical affinities and the other thresholds have no check of their own."], "check_of_the_search": "120 of these molecules, of up to 25 atoms, were drawn at random and calculated again from other starts, with twice the search. Of 63 main-group ones, 59 kept their ionisation energies and adiabatic affinity within 0.05 eV (about 0.5% of an ionisation energy), and in 1 a value changed by over 0.2 eV or only one search found the ion. Of 57 with a transition metal, 54 kept their ionisation energies and adiabatic affinity within 0.05 eV (about 0.5% of an ionisation energy), and in none a value changed by over 0.2 eV or only one search found the ion.", "check_in_a_second_code": "Psi4 1.11 repeated ωB97M-V's single points for 56 small molecules drawn at random, from its own first guess and with no search for the electronic state. Of 99 adiabatic ionisation energies and affinities, 88 agree within 0.02 eV (about 0.2% of an ionisation energy, or 1% of an affinity), and 9 differ by over 0.1 eV. In 8 of those Psi4's total energies are the higher, as they would be if it stopped in a higher state. The median difference is 0.3 meV. ", "doubts": ["Some of these results are doubtful; see the notes after them."], "ionisation": {"vertical_ionisation_energy": {"eV": {"ωB97M-V": 10.63, "PBE0-D3(BJ)": 10.31, "r²SCAN-D4": 9.99, "B2GP-PLYP-D3(BJ)": 10.75, "CCSD(T)": 10.4}, "agreement": "They agree on its sign, and span 0.76 eV (7% of ωB97M-V's).", "of_which_eV": {"spin–orbit": -0.08}}, "adiabatic_ionisation_energy": {"eV": {"ωB97M-V": 9.41, "PBE0-D3(BJ)": 9.37, "r²SCAN-D4": 9.35, "B2GP-PLYP-D3(BJ)": 9.12, "CCSD(T)": 9.31}, "agreement": "They agree on its sign, and span 0.29 eV (3% of ωB97M-V's).", "of_which_eV": {"zero-point": 0.02, "spin–orbit": -0.05}}, "the_ion's_relaxation_from_the_neutral's_structure_in_ωB97M-V_eV": -1.29, "the_orbital_that_is_emptied_in_ωB97M-V": {"percent_on": {"Cl 3p": 50, "Ir 5d": 39, "O 2p": 10}, "rms_radius_Å": 1.7, "without_that_electron_it_is_a": "triplet"}}, "attachment": {"vertical_electron_affinity": {"eV": {"ωB97M-V": 4.26, "PBE0-D3(BJ)": 3.92, "r²SCAN-D4": 3.63, "B2GP-PLYP-D3(BJ)": 3.99, "CCSD(T)": 4.14}, "agreement": "They agree on its sign, and span 0.63 eV (15% of ωB97M-V's).", "of_which_eV": {"spin–orbit": 0.12}}, "adiabatic_electron_affinity": {"eV": {"ωB97M-V": 4.46, "PBE0-D3(BJ)": 4.08, "r²SCAN-D4": 3.83, "B2GP-PLYP-D3(BJ)": 4.16, "CCSD(T)": 4.33}, "agreement": "They agree on its sign, and span 0.63 eV (14% of ωB97M-V's).", "of_which_eV": {"zero-point": 0.0, "spin–orbit": 0.13}}, "anion's_vertical_detachment_energy": {"eV": {"ωB97M-V": 4.63, "PBE0-D3(BJ)": 4.25, "r²SCAN-D4": 3.94, "B2GP-PLYP-D3(BJ)": 4.32, "CCSD(T)": 4.46}, "agreement": "They agree on its sign, and span 0.69 eV (15% of ωB97M-V's).", "of_which_eV": {"spin–orbit": 0.11}}, "the_ion's_relaxation_from_the_neutral's_structure_in_ωB97M-V_eV": -0.19, "the_extra_electron's_orbital_in_the_relaxed_anion_in_ωB97M-V": {"percent_on": {"Ir 5d": 66, "Cl 3p": 29}, "rms_radius_Å": 1.7, "without_that_electron_it_is_a": "quartet"}}, "breaking": {"a_threshold_is": "The least energy that an electron has to bring, for two parts at rest in their lowest forms. An ion can appear later than that, since no barrier or rate of breaking is calculated, and attachment happens only at the molecule's resonances, which aren't calculated either. A negative threshold means that the step gives out energy. To break a bond into neutrals or an ion pair, an electron usually has to excite the molecule first, which can take several eV more than the energy given. Only the breaks that are listed were calculated, and another, such as one within a ligand or the loss of H2 or HX, may need less.", "breaks": [{"parts": [{"species": "IrCl2(OH)", "name": "dichloro(hydroxo)iridium", "spins": {"IrCl2(OH)": "singlet", "IrCl2(OH)⁺": "doublet", "IrCl2(OH)⁻": "doublet"}, "in_ωB97M-V_eV": {"adiabatic ionisation energy": 9.24, "adiabatic electron affinity": 3.06}}, {"species": "Cl", "name": "chlorine atom", "spins": {"Cl": "doublet", "Cl⁺": "triplet", "Cl⁻": "singlet"}, "in_ωB97M-V_eV": {"adiabatic ionisation energy": 12.99, "adiabatic electron affinity": 3.59}}], "thresholds": [{"bond dissociation energy at 0 K": "IrCl3(OH) → IrCl2(OH) + Cl", "eV": {"ωB97M-V": 2.25, "PBE0-D3(BJ)": 2.52, "r²SCAN-D4": 2.87, "B2GP-PLYP-D3(BJ)": 2.33, "CCSD(T)": 2.28}, "agreement": "They agree on its sign, and span 0.62 eV (28% of ωB97M-V's).", "of_which_eV": {"zero-point": -0.03, "spin–orbit": -0.13}}, {"dissociative ionisation": "e⁻ + IrCl3(OH) → IrCl2(OH)⁺ + Cl + 2 e⁻", "eV": {"ωB97M-V": 11.49, "PBE0-D3(BJ)": 11.53, "r²SCAN-D4": 11.61, "B2GP-PLYP-D3(BJ)": 11.33, "CCSD(T)": 11.42}, "agreement": "They agree on its sign, and span 0.28 eV (2% of ωB97M-V's).", "of_which_eV": {"zero-point": -0.03, "spin–orbit": -0.15}, "dissociation_energy_of_IrCl3(OH)⁺_into_these_in_ωB97M-V_eV": 2.08}, {"dissociative ionisation": "e⁻ + IrCl3(OH) → IrCl2(OH) + Cl⁺ + 2 e⁻", "eV": {"ωB97M-V": 15.24, "PBE0-D3(BJ)": 15.49, "r²SCAN-D4": 15.89, "B2GP-PLYP-D3(BJ)": 15.22, "CCSD(T)": 15.18}, "agreement": "They agree on its sign, and span 0.71 eV (5% of ωB97M-V's).", "of_which_eV": {"zero-point": -0.03, "spin–orbit": -0.11}, "dissociation_energy_of_IrCl3(OH)⁺_into_these_in_ωB97M-V_eV": 5.83}, {"dissociative attachment": "e⁻ + IrCl3(OH) → IrCl2(OH)⁻ + Cl", "eV": {"ωB97M-V": -0.81, "PBE0-D3(BJ)": -0.32, "r²SCAN-D4": 0.12, "B2GP-PLYP-D3(BJ)": -0.51, "CCSD(T)": -0.69}, "agreement": "They disagree on its sign, and span 0.93 eV (115% of ωB97M-V's).", "of_which_eV": {"zero-point": -0.05, "spin–orbit": -0.11}, "dissociation_energy_of_IrCl3(OH)⁻_into_these_in_ωB97M-V_eV": 3.65}, {"dissociative attachment": "e⁻ + IrCl3(OH) → IrCl2(OH) + Cl⁻", "eV": {"ωB97M-V": -1.34, "PBE0-D3(BJ)": -1.0, "r²SCAN-D4": -0.71, "B2GP-PLYP-D3(BJ)": -1.18, "CCSD(T)": -1.25}, "agreement": "They agree on its sign, and span 0.63 eV (47% of ωB97M-V's).", "of_which_eV": {"zero-point": -0.03, "spin–orbit": -0.09}, "dissociation_energy_of_IrCl3(OH)⁻_into_these_in_ωB97M-V_eV": 3.13}, {"ion pair": "e⁻ + IrCl3(OH) → IrCl2(OH)⁺ + Cl⁻ + e⁻", "eV": {"ωB97M-V": 7.9, "PBE0-D3(BJ)": 8.01, "r²SCAN-D4": 8.04, "B2GP-PLYP-D3(BJ)": 7.82, "CCSD(T)": 7.89}, "agreement": "They agree on its sign, and span 0.22 eV (3% of ωB97M-V's).", "of_which_eV": {"zero-point": -0.03, "spin–orbit": -0.11}}]}, {"parts": [{"species": "IrCl3", "name": "iridium trichloride", "spins": {"IrCl3": "triplet", "IrCl3⁺": "doublet", "IrCl3⁻": "doublet"}, "in_ωB97M-V_eV": {"adiabatic ionisation energy": 9.59, "adiabatic electron affinity": 3.55}}, {"species": "OH", "name": "hydroxyl radical", "spins": {"OH": "doublet", "OH⁺": "triplet", "OH⁻": "singlet"}, "in_ωB97M-V_eV": {"adiabatic ionisation energy": 12.98, "adiabatic electron affinity": 1.7}}], "thresholds": [{"bond dissociation energy at 0 K": "IrCl3(OH) → IrCl3 + OH", "eV": {"ωB97M-V": 2.38, "PBE0-D3(BJ)": 2.53, "r²SCAN-D4": 2.82, "B2GP-PLYP-D3(BJ)": 2.53, "CCSD(T)": 2.49}, "agreement": "They agree on its sign, and span 0.44 eV (18% of ωB97M-V's).", "of_which_eV": {"zero-point": -0.16, "spin–orbit": -0.14}}, {"dissociative ionisation": "e⁻ + IrCl3(OH) → IrCl3⁺ + OH + 2 e⁻", "eV": {"ωB97M-V": 11.97, "PBE0-D3(BJ)": 11.91, "r²SCAN-D4": 12.02, "B2GP-PLYP-D3(BJ)": 11.79, "CCSD(T)": 11.92}, "agreement": "They agree on its sign, and span 0.23 eV (2% of ωB97M-V's).", "of_which_eV": {"zero-point": -0.15, "spin–orbit": -0.17}, "dissociation_energy_of_IrCl3(OH)⁺_into_these_in_ωB97M-V_eV": 2.56}, {"dissociative ionisation": "e⁻ + IrCl3(OH) → IrCl3 + OH⁺ + 2 e⁻", "eV": {"ωB97M-V": 15.36, "PBE0-D3(BJ)": 15.48, "r²SCAN-D4": 15.82, "B2GP-PLYP-D3(BJ)": 15.46, "CCSD(T)": 15.41}, "agreement": "They agree on its sign, and span 0.46 eV (3% of ωB97M-V's).", "of_which_eV": {"zero-point": -0.2, "spin–orbit": -0.14}, "dissociation_energy_of_IrCl3(OH)⁺_into_these_in_ωB97M-V_eV": 5.95}, {"dissociative attachment": "e⁻ + IrCl3(OH) → IrCl3⁻ + OH", "eV": {"ωB97M-V": -1.17, "PBE0-D3(BJ)": -0.74, "r²SCAN-D4": -0.28, "B2GP-PLYP-D3(BJ)": -0.83, "CCSD(T)": -0.97}, "agreement": "They agree on its sign, and span 0.89 eV (76% of ωB97M-V's).", "of_which_eV": {"zero-point": -0.17, "spin–orbit": -0.18}, "dissociation_energy_of_IrCl3(OH)⁻_into_these_in_ωB97M-V_eV": 3.29}, {"dissociative attachment": "e⁻ + IrCl3(OH) → IrCl3 + OH⁻", "eV": {"ωB97M-V": 0.68, "PBE0-D3(BJ)": 0.95, "r²SCAN-D4": 1.21, "B2GP-PLYP-D3(BJ)": 0.79, "CCSD(T)": 0.71}, "agreement": "They agree on its sign, and span 0.53 eV (78% of ωB97M-V's).", "of_which_eV": {"zero-point": -0.15, "spin–orbit": -0.14}, "dissociation_energy_of_IrCl3(OH)⁻_into_these_in_ωB97M-V_eV": 5.14}, {"ion pair": "e⁻ + IrCl3(OH) → IrCl3⁺ + OH⁻ + e⁻", "eV": {"ωB97M-V": 10.26, "PBE0-D3(BJ)": 10.33, "r²SCAN-D4": 10.4, "B2GP-PLYP-D3(BJ)": 10.05, "CCSD(T)": 10.14}, "agreement": "They agree on its sign, and span 0.35 eV (3% of ωB97M-V's).", "of_which_eV": {"zero-point": -0.15, "spin–orbit": -0.17}}]}], "notes": ["In ωB97M-V the lowest dissociative ionisation here is e⁻ + IrCl3(OH) → IrCl2(OH)⁺ + Cl + 2 e⁻, at 11.49 eV. It's the lowest in the other methods too.", "In ωB97M-V the lowest dissociative attachment here is e⁻ + IrCl3(OH) → IrCl2(OH) + Cl⁻, at -1.34 eV. It's the lowest in the other methods too."]}, "structures": [{"species": "IrCl3(OH)", "spin": "quartet", "⟨S²⟩_in_ωB97M-V": 3.77, "spins_relaxed": ["doublet", "quartet", "sextet"], "electronic_energies_of_other_low_spins_over_this_one_eV": {"doublet": {"ωB97M-V": 0.15, "PBE0-D3(BJ)": 0.27, "r²SCAN-D4": 0.42, "B2GP-PLYP-D3(BJ)": 0.17}}, "starts_relaxed": {"by the learned potential": 58, "by DFT": 16}, "in_ωB97X-D3(BJ)": {"parts": [{"part": "Ir", "count": 1, "Hirshfeld_charge_e": 0.41, "Hirshfeld_spin": 1.9}, {"part": "Cl", "count": 1, "distances_Å": {"Ir–Cl": 2.213}, "Hirshfeld_charge_e": -0.12, "Hirshfeld_spin": 0.27}, {"part": "Cl", "count": 1, "distances_Å": {"Ir–Cl": 2.237}, "Hirshfeld_charge_e": -0.13, "Hirshfeld_spin": 0.21}, {"part": "Cl", "count": 1, "distances_Å": {"Ir–Cl": 2.2}, "Hirshfeld_charge_e": -0.07, "Hirshfeld_spin": 0.31}, {"part": "OH", "count": 1, "distances_Å": {"Ir–O": 1.885}, "Hirshfeld_charge_e": -0.09, "Hirshfeld_spin": 0.32}], "angles_degrees": {"Cl–Ir–Cl": [91, 94, 175], "Cl–Ir–O": [87, 88, 178]}, "zero_point_energy_eV": 0.487, "harmonic_wavenumbers_cm⁻¹": "48 146 152 166 267 371 408 422 474 691 893 3815", "atoms_Å": "Ir 0.000 0.000 0.000; Cl -0.275 -2.154 0.430; Cl -2.093 0.147 -0.775; Cl 2.076 0.035 0.726; O 0.164 1.837 -0.392; H -0.632 2.228 -0.777"}}, {"species": "IrCl3(OH)⁺", "spin": "singlet", "spins_relaxed": ["singlet", "triplet", "quintet"], "starts_relaxed": {"by the learned potential": 48, "by DFT": 17}, "in_ωB97X-D3(BJ)": {"parts": [{"part": "Ir", "count": 1, "Hirshfeld_charge_e": 0.61}, {"part": "Cl", "count": 1, "distances_Å": {"Ir–Cl": 2.2}, "Hirshfeld_charge_e": 0.04}, {"part": "Cl", "count": 2, "distances_Å": {"Ir–Cl": 2.135}, "Hirshfeld_charge_e": 0.13}, {"part": "OH", "count": 1, "distances_Å": {"Ir–O": 1.805}, "Hirshfeld_charge_e": 0.09}], "angles_degrees": {"Cl–Ir–Cl": [97, 118], "Cl–Ir–O": [94, 119]}, "zero_point_energy_eV": 0.512, "harmonic_wavenumbers_cm⁻¹": "111 114 128 164 176 437 474 484 651 808 1077 3628", "atoms_Å": "Ir 0.000 0.000 0.000; Cl -0.778 -0.728 1.925; Cl -1.498 -0.882 -1.240; Cl 1.905 -0.958 0.114; O -0.145 1.739 0.458; H -0.505 1.870 1.361"}}, {"species": "IrCl3(OH)⁻", "spin": "triplet", "⟨S²⟩_in_ωB97M-V": 2.01, "spins_relaxed": ["singlet", "triplet", "quintet"], "electronic_energies_of_other_low_spins_over_this_one_eV": {"singlet": {"ωB97M-V": 0.3, "PBE0-D3(BJ)": 0.27, "r²SCAN-D4": 0.23, "B2GP-PLYP-D3(BJ)": 0.3, "note": "This is a mixture of spins (⟨S²⟩ is 1.01 in ωB97M-V), so the pure singlet's gap may differ much. It's probably about twice as large."}}, "starts_relaxed": {"by the learned potential": 48, "by DFT": 15}, "in_ωB97X-D3(BJ)": {"parts": [{"part": "Ir", "count": 1, "Hirshfeld_charge_e": 0.2, "Hirshfeld_spin": 1.5}, {"part": "Cl", "count": 1, "distances_Å": {"Ir–Cl": 2.3}, "Hirshfeld_charge_e": -0.35, "Hirshfeld_spin": 0.09}, {"part": "Cl", "count": 1, "distances_Å": {"Ir–Cl": 2.288}, "Hirshfeld_charge_e": -0.31, "Hirshfeld_spin": 0.1}, {"part": "Cl", "count": 1, "distances_Å": {"Ir–Cl": 2.27}, "Hirshfeld_charge_e": -0.3, "Hirshfeld_spin": 0.12}, {"part": "OH", "count": 1, "distances_Å": {"Ir–O": 1.923}, "Hirshfeld_charge_e": -0.24, "Hirshfeld_spin": 0.19}], "angles_degrees": {"Cl–Ir–Cl": [91, 92, 177], "Cl–Ir–O": [88, 179]}, "zero_point_energy_eV": 0.486, "harmonic_wavenumbers_cm⁻¹": "51 128 156 167 266 343 353 362 520 655 1039 3798", "atoms_Å": "Ir 0.000 0.000 0.000; Cl -0.212 -2.242 0.470; Cl -2.114 0.114 -0.866; Cl 2.113 0.016 0.828; O 0.194 1.874 -0.384; H -0.634 2.168 -0.784"}}], "notes_on_the_results": {"doubts": ["The triplet of IrCl2(OH) lies too close to its singlet to be sure of its spin.", "The quartet of IrCl3⁺ lies too close to its doublet to be sure of its spin.", "The quartet of IrCl3⁻ lies too close to its doublet to be sure of its spin.", "In ωB97M-V, IrCl3(OH)⁺ at the neutral's structure is a mixture of spins (⟨S²⟩ is 2.31, against 2.00 for a pure triplet), and no energy is corrected for that."]}, "run_times": ["search over shapes, conformers and spins, with the learned potential OrbMol-v2, 2 runs (5 to 6 atoms): 30 to 33 s each on 4 vCPUs (AMD EPYC, Intel Xeon).", "ωB97X-D3(BJ) relaxations of a neutral species, with its vibrations, and its single points in four functionals and with spin–orbit coupling, and its ions at that structure, its Hartree–Fock orbitals and its dipole in small fields, in PySCF (6 atoms): 2,392 s on 8 vCPUs (AMD EPYC).", "CCSD(T) in a quadruple-zeta basis, in PySCF, 18 runs (4 to 6 atoms): 163 to 3,978 s each on 16 vCPUs (AMD EPYC, Intel Xeon).", "search over the ions' shapes, conformers and spins, with the learned potential OrbMol-v2, 3 runs (4 to 6 atoms): 23 to 40 s each on 4 vCPUs (AMD EPYC).", "ωB97X-D3(BJ) relaxations of a cation, with its vibrations, and its single points in four functionals and with spin–orbit coupling, in PySCF (6 atoms): 2,210 s on 8 vCPUs (AMD EPYC).", "ωB97X-D3(BJ) relaxations of an anion, with its vibrations, and its single points in four functionals and with spin–orbit coupling, in PySCF (6 atoms): 1,726 s on 8 vCPUs (AMD EPYC).", "ωB97X-D3(BJ) relaxations of a neutral species, with its vibrations, and its single points in four functionals and with spin–orbit coupling, and its ions at that structure, its Hartree–Fock orbitals and its dipole in small fields, in PySCF, 4 runs (1 to 5 atoms): 20 to 1,928 s each on 4 vCPUs (AMD EPYC, Intel Xeon).", "ωB97X-D3(BJ) relaxations of a cation, with its vibrations, and its single points in four functionals and with spin–orbit coupling, in PySCF, 4 runs (1 to 5 atoms): 14 to 1,576 s each on 4 vCPUs (AMD EPYC).", "ωB97X-D3(BJ) relaxations of an anion, with its vibrations, and its single points in four functionals and with spin–orbit coupling, in PySCF, 4 runs (1 to 5 atoms): 13 to 2,236 s each on 4 vCPUs (AMD EPYC).", "CCSD(T) in a quadruple-zeta basis, in PySCF, 6 runs (1 to 2 atoms): 6 to 10 s each on 4 vCPUs (AMD EPYC)."]}